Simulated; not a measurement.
{"formula": "PbTe", "space_group": "Fm-3m", "property": "point defect", "of": {"defect": "La on Pb's site"}, "method": {"name": "DD-RSH-CAM supercell at one k-point, with the atoms held where r²SCAN+rVV10 left them after a search in PBEsol, and corrected for its size", "program": "VASP 6.6.1, with our DFT code for the band gap and the permittivities, and pydefect 0.10.1 for the correction", "known_error": "Seventeen donors' levels were 0.19 eV from measured ones on average, but the six deeper than 0.1 eV were 0.4 off and the worst 1.7."}, "notes": ["Charges from +1 to −1 were calculated, in a supercell of 54 atoms whose images lie 13.8 Å apart. There, at one mean-value k-point, away from Γ, VASP relaxed seven defect structures with PBEsol, and then, with r²SCAN+rVV10, the best at each charge that the defect held. A relaxation stops, often at its first step in the second functional, once it is predicted to gain under 4 meV more in the first or 8 meV in the second, and that gain is counted. One that runs out of steps may have up to 50 meV left. The size correction (after Kumagai and Oba) uses a static permittivity of over 200.", "Only the nearest neighbours are listed, so longer bonds may be left out.", "A shallow level's depth isn't the hybrid's own, since the model takes its mass and permittivity from the study in r²SCAN.", "The remaining notes are on the crystal's structure and ground state.", "The ground state's two gaps alone don't show whether spin–orbit coupling has inverted the bands.", "Without spin–orbit coupling, the gap in r²SCAN+rVV10 of a compound of Pb, Bi or Po can be far wider than the real one, as it is in PbTe and Bi₂Te₃.", "With spin–orbit coupling a gap in r²SCAN+rVV10 is usually too narrow, unless the bands are inverted, so it needn't be nearer the real one than the gap without."], "caution": "Some of these results are doubtful; see the notes after them.", "structure": {"cell": {"a": 6.49}, "sites": [["Pb", "4a", 0, 0, 0], ["Te", "4b", 0.5, 0.5, 0.5]], "relaxed_in": "r²SCAN+rVV10", "starting_structure": "a calculated one from the Materials Project"}, "values": {"host_band_gap_eV": 0.93, "stable_charges": [1, 0], "transition_levels": [{"charges": "+1/0", "above_valence_band_eV": 0.93, "below_conduction_band_eV": 0.0, "kind": "shallow donor"}]}, "ground_state": {"method": "r²SCAN+rVV10", "program": "our DFT code", "energy_above_hull_meV_per_atom": 0, "magnetic_order": "none"}, "repeats": [{"of": "the study of a defect in DD-RSH-CAM", "report": ["Our DFT code repeated one DD-RSH-CAM run for each charge that counts, on the structure that was picked from VASP's runs, with its own PAW files. Counting from the valence-band top, it has (+1/0) shallow, under 0.01 eV from the conduction-band bottom by a hydrogen-like model (shallow, under 0.01 eV from the conduction-band bottom by a hydrogen-like model). VASP's values are in brackets. Any hydrogen-like estimate comes from our DFT code's own mass. The gap, the step from the supercell's k-point to the true valence-band top and the permittivity weren't repeated. Our DFT code's orbitals weren't examined, so VASP's runs decide which states count. A shallow level is a hydrogen-like estimate, and the search for a deeper state wasn't repeated.", "VASP finds no acceptor level, and the states that our DFT code repeated give none.", "The repeat doesn't remove any doubt that the notes give."], "run_times": {"this_calculation": ["Our DFT code, DD-RSH-CAM single point, 2 runs (54 atoms, 1 k-point): 9.5 min and 11 min (charged cell) on 16 vCPUs (AMD EPYC).", "pydefect, finite-size charge corrections: 3 s on 4 vCPUs (AMD EPYC).", "Our DFT code, r²SCAN+rVV10 single point with band energies (2 atoms, 7×7×7 k-mesh, bands at 26 k-points): 4 s on 4 vCPUs (AMD EPYC).", "Together these used 5.4 vCPU-hours."]}}], "notes_on_the_results": {"notes": ["VASP then ran DD-RSH-CAM on two of the defect's structures and on the perfect cell, with the atoms held. Those are the states that were stable in r²SCAN or might become so, and the hybrid hasn't tested any other charge. The valence-band top is the perfect cell's highest level, moved by r²SCAN's step from its k-point to the true top, and the gap of 0.9 eV is DD-RSH-CAM's by our DFT code. These values leave out spin–orbit coupling, which narrows the ground state's gap by 0.93 eV. DD-RSH-CAM's share of exact exchange falls from 100% at short range to 4% at long range, which is the inverse of the crystal's electronic permittivity, and is half way between at 0.4 Å.", "As the Fermi level rises through the gap, the defect's charge goes from +1 to 0. (+1/0) is shallow: no deeper state of its electron was found, and a hydrogen-like model with a calculated band mass of 0.18 free-electron masses binds it by under 0.01 eV. No negative state was found to be stable in the gap.", "Counting from the valence-band top, the study from r²SCAN+rVV10's energies, in HSE06's gap of 1.1 eV, has (+1/0) shallow, under 0.01 eV from the conduction-band bottom by a hydrogen-like model.", "At a charge of +1, it has 6 Te at 3.22 Å, where Pb had 6 Te at 3.25 Å.", "In DD-RSH-CAM some of the charge is in a band at a charge of 0, so that state is left out.", "Where La has a partly filled d or f shell, its levels are less sure, since its structures and spins are r²SCAN's, and a hybrid too can misplace such a shell. At a charge of −1 the extra electrons spread widely from each of the search's usual starting structures that settled in PBEsol, whose conduction band lies too low. So three distorted starting structures were relaxed again at a k-point where that band lies 0.48 eV higher. None gave a settled structure with those electrons localised in the gap. A DX centre isn't ruled out.", "These further numbers aren't settled. A state at a charge of 0 isn't counted, since some of the charge is in a band. If it is counted, then by DD-RSH-CAM's own states, at +1 and 0, (+1/0) lies 0.26 eV inside the conduction band. The energy of so spread an electron depends on the cell. At its one k-point, the perfect crystal's lowest empty level lies 0.33 eV above the conduction-band bottom, and the electron gains up to 0.07 eV by exchange with itself.", "The remaining notes are on the crystal's structure and ground state.", "The crystal's relaxation began in space group Pnma with 8 atoms in the primitive cell, and ended within 0.03 Å of the higher symmetry of space group Fm-3m."]}, "run_times": {"this_property": ["Our DFT code, r²SCAN DFPT permittivity and Born charges with their ground state (2 atoms, 7×7×7 k-mesh, 11×11×11 k-mesh for the density and further k-points of its own for the field's response): 52 s on 4 vCPUs (AMD EPYC).", "Our DFT code, RPA@r²SCAN dielectric matrix at one q-point with its ground state (2 atoms, 2×2×2 k-mesh, 613 empty bands, 150 eV screening cutoff): 4 s on 4 vCPUs (AMD EPYC).", "Our DFT code, DD-RSH-CAM single point (2 atoms, 6×6×6 k-mesh): 11 s on 16 vCPUs (AMD EPYC).", "Our DFT code, DD-RSH-CAM's screened stand-in single point with band energies (2 atoms, 6×6×6 k-mesh, bands at 1 k-point): 17 s on 16 vCPUs (AMD EPYC).", "Our DFT code, r²SCAN single point, 2 runs (2 atoms): 5 s (5×5×5 k-mesh) and 5 s (8×8×8 k-mesh) on 4 vCPUs (AMD EPYC).", "Our DFT code, r²SCAN single point with band energies, 3 runs (2 atoms): from 5 s (7×7×7 k-mesh, bands at 4 k-points) to 6 s (5×5×5 k-mesh, bands at 13 k-points) on 4 vCPUs (AMD EPYC), summing to 17 s.", "Our DFT code, HSE06 single point with band energies (2 atoms, 6×6×6 k-mesh, bands at 1 k-point): 8 s on 16 vCPUs (AMD EPYC).", "Our DFT code, r²SCAN DFPT Γ-point phonons, permittivity and Born charges with their ground state (2 atoms, 7×7×7 k-mesh, 11×11×11 k-mesh for the density and further k-points of its own for the field's response): 56 s on 4 vCPUs (AMD EPYC).", "Our DFT code, r²SCAN DFPT Γ-point phonons with their ground state (2 atoms, 11×11×11 k-mesh): 16 s on 4 vCPUs (AMD EPYC).", "pydefect, finite-size charge corrections, 7 runs: 1 to 3 s each on 4 vCPUs (AMD EPYC), summing to 16 s.", "Its runs, timed or not, include those on the perfect crystal, and the semilocal search for the defect's structures."]}}